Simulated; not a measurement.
{"formula": "Ba1.5Sr0.5In2O5", "space_group": "Ima2", "property": "random alloy", "of": {"alloy": "(Ba1-xSrx)2In2O5", "x": 0.25}, "method": {"name": "r²SCAN on a special quasirandom cell of 126 atoms, at 0 K and without the entropy of mixing; the gap is HSE06's without spin–orbit coupling, self-consistent on one k-point, plus what a dense mesh adds in the end members, and with degenerate band edges averaged", "program": "The DFT code, and icet 4.0 for the arrangement", "known_error": "In our tests on 31 oxides and halides of Zn, Cd, Ga, In, Ge, Sn or Sb, HSE06's gap was nearly always narrower than the measured one, by 0.55 eV on average; in 15 alloys, mostly of tetrahedral semiconductors, its bowing was 0.2 eV off on average."}, "notes": ["In our tests two codes' mixing energies differed by up to 1.3 meV per atom, which here would be 0.03 eV in the interaction parameter.", "The formation energy is relative to bcc Ba, fcc Sr (ferromagnetic in r²SCAN, unlike the real metal; the moments lower that metal by about 8 meV per Sr atom), tetragonal In and O₂ molecules.", "Coordinates of k are in the reciprocal axes of the conventional cell."], "caution": "Some of these results are doubtful; see the notes after them.", "values": {"band_gap_eV": 2.24, "band_gap_with_spin_orbit_eV": 2.24, "gap_type": null, "valence_top_at": "zone-boundary point k = (1, 0, 0)", "conduction_bottom_at": "Γ", "least_direct_gap_eV": 2.24, "bowing_at_this_x_eV": -0.1, "end_members_gaps_in_this_structure_eV": {"Ba2In2O5": 2.19, "Sr2In2O5": 2.3}, "mixing_energy_meV_per_atom": 2.8, "interaction_parameter_eV_per_shared_site": 0.068, "formation_energy_eV_per_atom": -2.325, "density_g_per_cm3": 6.19, "volume_Å3_per_atom": 16.68, "volume_above_vegards_law_percent": 0.1}, "structure": {"cell": {"a": 16.513, "b": 6.118, "c": 5.945}, "sites": [[{"Ba": 0.75, "Sr": 0.25}, "8c", 0.1084, 0.018, 0], ["In", "4a", 0, 0, 0.4934], ["In", "4b", 0.25, 0.5636, 0.0271], ["O", "4b", 0.25, 0.6293, 0.3731], ["O", "8c", 0.0095, 0.7455, 0.2471], ["O", "8c", 0.1374, 0.0592, 0.4678]], "relaxed_in": "r²SCAN", "starting_structure": "one between the relaxed Ba2In2O5 and Sr2In2O5, both begun in the structure of Ba2In2O5, which is a calculated one from the Materials Project"}, "ground_state": {"method": "r²SCAN", "program": "dft", "energy_above_hull_meV_per_atom": 22}, "notes_on_the_results": {"notes": ["The direct and indirect gaps are too close to tell which is the smaller.", "Among measured and predicted phases the hull is of Ba3In2O6 (I4/mmm) and SrIn2O4 (Pnma), and lies 19 meV per atom below the end members in this structure, from which the mixing energy is taken.", "The structure is the supercell's average, in Ba2In2O5's symmetry, and the atoms lie up to 0.20 Å from its sites. A learned potential took the relaxation's first steps, and DFT finished it."]}, "run_times": {"this_property": ["r²SCAN single point, 2 runs (18 atoms): 19 s (144 k-points) and 25 s (32 k-points, spin-polarised) on 4 vCPUs.", "r²SCAN relaxation (18 atoms, 32 k-points, 5 steps): 19 s on 4 vCPUs (AMD EPYC 9R45).", "r²SCAN single point with band energies, 2 runs (18 atoms, 32 k-points): 21 s (bands at 60 k-points) and 24 s (bands at 8 k-points) on 4 vCPUs.", "The learned potential PET-MAD, first guess at the structure, which DFT may not use (18 atoms): 13 s on 4 vCPUs (Intel Xeon).", "r²SCAN single point, 5 runs (18 atoms): from 14 s to 35 s (both of those: 32 k-points, spin-polarised) on 4 vCPUs, summing to 2.1 min.", "r²SCAN relaxation, 2 runs (18 atoms, 5 steps): 19 s (24 k-points) and 21 s (32 k-points) on 4 vCPUs (AMD EPYC).", "r²SCAN relaxation (126 atoms, 2×2×2 k-mesh, 4 steps): 1.7 min on 16 vCPUs (AMD EPYC).", "r²SCAN single point with band energies, 2 runs: 14 s (18 atoms, 32 k-points, bands at 60 k-points) and 18 s (126 atoms, 1 k-point, bands at 2 k-points) on 16 vCPUs (AMD EPYC).", "r²SCAN single point with band energies, 3 runs (18 atoms): from 10 s (7 k-points, bands at 2 k-points) to 13 s (32 k-points, bands at 8 k-points) on 4 vCPUs (AMD EPYC), summing to 33 s.", "The learned potential PET-MAD, relaxations of the shaken end members, with the choice of their supercell (126 atoms): 49 s on 4 vCPUs (Intel Xeon).", "HSE06 single point with band energies, 4 runs (18 atoms, bands at 2 k-points): from 16 s (7 k-points) to 44 s (64 k-points) on 16 vCPUs (AMD EPYC), summing to 1.9 min.", "icet and the learned potential PET-MAD, search for a special quasirandom structure, and its relaxation to start DFT from (126 atoms): 45 s on 4 vCPUs (Intel Xeon).", "r²SCAN+SOC single point with band energies, 2 runs (18 atoms, 7 k-points, bands at 2 k-points): 28 to 33 s each on 4 vCPUs (AMD EPYC).", "HSE06 single point with unfolded bands (126 atoms, 1 k-point, bands at 2 k-points): 22 min on 32 vCPUs (AMD EPYC).", "Together these used 13 vCPU-hours.", "Its runs, timed or not, include those on its pure end members."]}}